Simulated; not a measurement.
{"film": "amorphous In–Ga–Zn oxide (In:Ga:Zn = 1:1:2)", "defect": "an oxygen vacancy", "method": "Plane-wave PAW DFT in VASP 6.6.1, with the potentials In_d, Ga_d_GW, Zn, O and H, at 450 eV, in a periodic amorphous cell of about 72 metal atoms, made self-consistent at the one k-point (¼, ¼, ¼). Each run begins with a rough one in PBEsol, which in a charged cell gives a BRMIX warning, as it starts from neutral atoms. Every run is a single point at a structure that r²SCAN relaxed in our DFT code, in a cell that a learned potential had quenched. A defect's structure is a minimum from a search about one site. It needn't be the lowest there, nor its charge the stable one. The cell has one defect for about 100 O, and a uniform background cancels any charge. Its O are matched to the perfect film's by the least movement, which also names any vacant site, and a distance from the defect is from the nearest of that site and its H. The O K edge is the absorption of X-rays by one O's 1s electron, in the dipole approximation, as the mean of three polarisations. The cell is made self-consistent, without spin, with a whole 1s electron or half of one taken from that O and from the cell, in the meta-GGA r²SCAN or LAK. With that density held, the empty levels are found at four special k-points. A line's energy is its level, plus the cost in total energy of the whole hole in the same functional, plus one constant for each method, which puts crystalline ZnO's highest peak at 537.6 eV, the median of seven published spectra, which span 1.1 eV. Lines are Gaussians, 1 eV wide at half height, and there are no vibrations or excitations of a second electron. Everything is for 528 to 548 eV. The edge is where the cross-section first reaches 0.25 Mb, the mean energy is weighted by it, and a peak is a maximum that stands out by 3% of the highest. An initial-state shift is the depth of r²SCAN's 1s level with no hole, less the mean in the perfect cell. For that, the levels of the half of the atoms that lie furthest from the defect are aligned with the perfect cell's. The O is the hydroxyl's, or at a vacancy the one within 4 Å whose level the vacancy changes most, up or down. It's compared with the O at the same site of the perfect film. A film's spectrum would be the mean over all its O. The initial-state shifts aren't corrected for the charged defect's periodic images or background. In, Ga and Zn count as bonded to O within 2.65, 2.35 and 2.5 Å, and to H within 2.45, 2.2 and 2.25, and H to O within 1.3.", "film's_making": "The film is modelled by 8 cubic, periodic and stoichiometric cells of 162 atoms, with no surface and no hydrogen of their own. A learned potential cooled each from a melt, at 30 K/ps from 1,900 to 700 K, at no pressure. Most compositions were cooled more slowly, but those like this one then tend to crystallise. r²SCAN relaxed the cells to zero pressure, though a cube keeps a shear stress of about 1 GPa, and aged them: it put a vacancy (neutral, and +2) or a proton at each O, or a hydride beside each metal atom, relaxed, undid that and relaxed again, and kept any form that was over 0.04 eV lower with no O–O or metal–metal bond. A wider search can still find lower ones. A sputtered or ALD film isn't made so, and its structure may differ.", "known_errors": "At three sites in r²SCAN with a whole hole, a 3×3×3 mesh in place of the four k-points changed the cross-section by 1% on average, and moved the edge and peaks by at most 0.1 eV, though a faint peak can come or go. No larger cell was tried, and no second code has repeated a spectrum.", "lab_check": "Six measured peaks of crystalline β-Ga₂O₃, In₂O₃ and Mg(OH)₂ were compared with our nearest ones. On the scale that we had fixed beforehand, from the highest peaks of ZnO and MgO, r²SCAN's with a whole hole were 1.0 eV off on average, or 30% of the peaks' spacing, which misses our bar of 15%. That matched different peaks of MgO, so after seeing the spectra we set the scale here on ZnO alone. On it the miss is 0.5 eV (15%) with a whole hole in either functional, which is no fresh test. Half a hole does as well on the oxides, but gives no separate first peak in the hydroxide. The heights weren't checked, and we found no measured spectrum of a film like these or of a defect.", "series": "O K edges: oxygen vacancies in amorphous In–Ga–Zn oxide (In:Ga:Zn = 1:1:2)", "cell": {"name": "cell 3, site 120", "atoms_with_no_defect": "In18 Ga18 Zn36 O90", "side_Å": 12.61, "film's_density_g/cm³": 5.67}, "charge": "+2", "metals_about_the_vacant_site_in_the_perfect_film": "In2Zn2", "atoms_within_4_Å_of_the_defect_or_described_below,_by_their_numbers_in_this_cell,_xyz_in_Å": "the vacant site: 0.00 0.00 0.00; Zn 44: -0.89 1.47 -0.20; O 76: -0.61 1.09 1.64; In 10: 0.52 -0.65 2.42; O 93: 2.40 0.52 -1.16; O 126: -1.63 -2.18 -0.73; O 92: 0.43 2.76 -0.73; O 73: -2.46 1.06 -1.09; O 100: -0.20 -0.94 -2.85; Ga 19: 2.14 2.11 -0.32; Zn 52: 1.27 0.34 -2.84; O 108: 2.48 -0.93 1.70; Zn 71: 2.96 -1.10 -0.18; Zn 43: -0.08 -2.72 -1.64; O 83: 2.00 2.01 1.50; In 5: -2.28 -0.72 -2.24; O 123: 1.88 -2.44 -1.24; O 124: -1.15 -2.07 2.37; Zn 38: 0.34 3.07 1.61; Ga 22: -2.80 -1.29 2.30; Ga 18: -3.86 0.92 0.12; O 150: 1.07 -3.67 1.19", "about_this_form": ["The perfect film here is a lower form of the cell, to which the search for this defect led.", "The film doesn't go back once this defect is undone, so its changes include a lasting rearrangement."], "O": "atom 124", "is": "the most changed O within 4 Å", "neighbours_(and_how_many_O_each_metal_has)": "Ga at 1.83 Å (4 O), Zn at 2.16 Å (5 O), Zn at 2.18 Å (5 O), In at 2.19 Å (5 O)", "from_the_defect_Å": 3.35, "in_the_perfect_film": "Ga at 1.82 Å (4 O), Zn at 1.94 Å (4 O), In at 2.19 Å (5 O)", "moved_from_there_Å": 0.34, "initial-state_shift_in_r²SCAN_eV": 0.67, "of_which_the_change_from_the_perfect_film_eV": 0.79, "absorption_in_the_perfect_film": {"cross-section_in_Mb_at_every_0.5_eV_from_528_eV": {"r²SCAN, whole hole": "0.00 0.00 0.00 0.00 0.00 0.01 0.04 0.10 0.21 0.38 0.60 0.89 1.16 1.19 1.01 0.91 0.88 0.83 0.80 0.81 0.81 0.71 0.62 0.57 0.51 0.42 0.34 0.32 0.33 0.33 0.32 0.30 0.29 0.30 0.31 0.31 0.31 0.31 0.30 0.33 0.37", "r²SCAN, half a hole": "0.00 0.00 0.00 0.00 0.01 0.03 0.06 0.12 0.21 0.31 0.47 0.69 1.04 1.26 1.12 0.96 1.02 1.02 1.01 1.11 1.09 0.98 0.86 0.75 0.63 0.51 0.44 0.44 0.45 0.43 0.38 0.35 0.34 0.36 0.37 0.37 0.36 0.34 0.36 0.41 0.39", "LAK, whole hole": "0.00 0.00 0.00 0.00 0.00 0.01 0.04 0.10 0.21 0.38 0.60 0.89 1.16 1.19 0.99 0.88 0.85 0.82 0.78 0.77 0.76 0.67 0.59 0.55 0.49 0.40 0.33 0.31 0.31 0.31 0.31 0.29 0.28 0.29 0.30 0.31 0.30 0.30 0.30 0.33 0.36"}, "peaks_in_eV_(and_Mb)": {"r²SCAN, whole hole": "534.3 (1.21)", "r²SCAN, half a hole": "534.5 (1.26), 536.2 (1.04), 537.7 (1.12)", "LAK, whole hole": "534.3 (1.22)"}, "edge_eV": {"r²SCAN, whole hole": 532.14, "r²SCAN, half a hole": 532.22, "LAK, whole hole": 532.12}, "mean_energy_eV": {"r²SCAN, whole hole": 538.21, "r²SCAN, half a hole": 538.52, "LAK, whole hole": 538.16}}, "absorption_with_the_defect": {"cross-section_in_Mb_at_every_0.5_eV_from_528_eV": {"r²SCAN, whole hole": "0.00 0.00 0.00 0.00 0.00 0.01 0.06 0.17 0.33 0.56 0.82 0.98 0.98 1.00 1.01 0.99 0.95 0.80 0.73 0.73 0.61 0.55 0.55 0.48 0.40 0.35 0.33 0.34 0.39 0.45 0.44 0.39 0.38 0.42 0.44 0.41 0.38 0.35 0.33 0.32 0.32", "r²SCAN, half a hole": "0.00 0.00 0.00 0.00 0.00 0.03 0.10 0.23 0.37 0.49 0.63 0.83 1.05 1.17 1.15 1.15 1.08 0.97 1.04 0.99 0.82 0.79 0.72 0.59 0.48 0.42 0.40 0.44 0.52 0.54 0.48 0.44 0.48 0.52 0.51 0.46 0.42 0.39 0.37 0.37 0.38", "LAK, whole hole": "0.00 0.00 0.00 0.00 0.00 0.02 0.09 0.20 0.35 0.59 0.84 0.95 0.95 0.99 0.99 0.96 0.91 0.77 0.70 0.69 0.57 0.52 0.53 0.46 0.38 0.34 0.32 0.32 0.36 0.42 0.42 0.38 0.38 0.41 0.43 0.40 0.37 0.34 0.32 0.31 0.32"}, "peaks_in_eV_(and_Mb)": {"r²SCAN, whole hole": "534.8 (1.02), 542.7 (0.45), 544.9 (0.44)", "r²SCAN, half a hole": "534.5 (1.18), 537.1 (1.05), 542.3 (0.54), 544.7 (0.53)", "LAK, whole hole": "534.7 (1.00), 542.7 (0.43), 544.9 (0.43)"}, "edge_eV": {"r²SCAN, whole hole": 531.78, "r²SCAN, half a hole": 531.58, "LAK, whole hole": 531.7}, "mean_energy_eV": {"r²SCAN, whole hole": 538.32, "r²SCAN, half a hole": 538.51, "LAK, whole hole": 538.26}}, "change_from_the_perfect_film_eV": {"edge": {"r²SCAN, whole hole": -0.37, "r²SCAN, half a hole": -0.64, "LAK, whole hole": -0.42}, "mean energy": {"r²SCAN, whole hole": 0.11, "r²SCAN, half a hole": -0.01, "LAK, whole hole": 0.09}}, "run_times": ["r²SCAN ground state, with core levels and field gradients, in VASP, 2 runs (161 to 162 atoms): 715 to 859 s each on 16 vCPUs (AMD EPYC, Intel Xeon).", "r²SCAN single point with a core hole, and its absorption at that density, in VASP, 2 runs (161 to 162 atoms): 2,085 to 2,126 s each on 16 vCPUs (AMD EPYC, Intel Xeon).", "r²SCAN single point with half a core hole, and its absorption at that density, in VASP, 2 runs (161 to 162 atoms): 2,189 to 2,527 s each on 16 vCPUs (AMD EPYC).", "LAK single point with a core hole, and its absorption at that density, in VASP, 2 runs (161 to 162 atoms): 1,901 to 1,943 s each on 16 vCPUs (AMD EPYC, Intel Xeon).", "LAK ground state, with core levels and field gradients, in VASP, 2 runs (161 to 162 atoms): 675 to 772 s each on 16 vCPUs (Intel Xeon)."]}